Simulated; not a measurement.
{"formula": "K3Tl3PbBr8", "space_group": "R-3m", "property": "band gap", "method": {"name": "HSE06, without phonons or spin–orbit coupling, but for the values that name the coupling", "program": "dft", "known_error": "In our tests on ten halides of Tl or Pb, HSE06 without spin–orbit coupling missed the measured gap by 0.3 eV on average, either way."}, "notes": ["The change that spin–orbit coupling makes to the gap is from HSE06 made self-consistent with it.", "In our tests on five halides of Tl or Pb, HSE06's gap with the coupling was 0.4 to 1.0 eV narrower than the measured one.", "Coordinates of k are in the reciprocal axes of the conventional cell."], "structure": {"cell": {"a": 9.275, "c": 22.74}, "sites": [["K", "9d", 0.5, 0, 0.5], ["Tl", "9e", 0.5, 0, 0], ["Pb", "3b", 0, 0, 0.5], ["Br", "6c", 0, 0, 0.2476], ["Br", "18h", 0.1563, 0.8437, 0.5758]], "relaxed_in": "r²SCAN+rVV10", "starting_structure": "a calculated one from the Alexandria database"}, "values": {"band_gap_eV": 4.19, "gap_type": "indirect", "valence_top_at": "zone-boundary point k = (0, 0, 1.5)", "conduction_bottom_at": "zone-boundary point k = (0.5, 0, 0.5)", "least_direct_gap_eV": 4.34, "least_direct_gap_at": "zone-boundary point k = (0.5, 0, 0.5)", "band_gap_with_spin_orbit_eV": 3.73, "least_direct_gap_with_spin_orbit_eV": 3.93}, "ground_state": {"method": "r²SCAN+rVV10", "program": "dft", "energy_above_hull_meV_per_atom": 33, "band_gap_eV": 3.67, "band_gap_with_spin_orbit_eV": 3.21, "magnetic_order": "none"}, "run_times": {"this_property": ["HSE06 single point (15 atoms, 2×2×2 k-mesh): 12 s on 16 vCPUs (Intel Xeon).", "HSE06 single point with band energies (15 atoms, 9 k-points, bands at 2 k-points): 23 s on 16 vCPUs (Intel Xeon).", "HSE06+SOC single point with band energies (15 atoms, 9 k-points, bands at 2 k-points): 1.7 min on 32 vCPUs (Intel Xeon).", "Together these used 63 vCPU-minutes."]}}